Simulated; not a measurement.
{"formula": "NbRh3", "space_group": "Pm-3m", "property": "relaxed structure and ground state", "method": {"name": "LDA", "program": "dft", "in_general": "The crystal is relaxed with density functional theory in a plane-wave PAW code, using LDA, the local density approximation, with spin. DFT starts from a learned potential's guess (PET-MAD or PET-OMat) where that lies near the starting structure, and from the starting structure too where the guess goes far. A few collinear magnetic orders are tried wherever a moment survives, and the relaxation keeps the starting symmetry unless such an order lowers it. All this is at 0 K, for perfectly ordered crystals, without zero-point energy, spin–orbit coupling, a Hubbard U or long-range dispersion forces.", "caveats": ["Its PAW files were made for PBE, and in tests two programs' LDA formation energies typically differed by 0.01 eV per atom, and by 0.02 in oxides."]}, "structure": {"cell": {"a": 3.82}, "sites": [["Nb", "1a", 0, 0, 0], ["Rh", "3c", 0, 0.5, 0.5]], "relaxed_in": "LDA", "starting_structure": "a measured one from the Crystallography Open Database", "before_relaxation": {"space_group": "Pm-3m", "cell": {"a": 3.857}, "sites": [["Nb", "1a", 0, 0, 0], ["Rh", "3c", 0, 0.5, 0.5]]}}, "values": {"volume_Å3_per_atom": 13.93, "density_g_per_cm3": 11.97, "formation_energy_eV_per_atom": -0.556, "band_gap_eV": 0.0, "magnetic_order": "none"}, "measured": ["Measured at an unlisted temperature: a = 3.857 Å (Transactions of the Metallurgical Society of AIME 230, 1250, 1964; COD 1539040). The relaxed volume is 2.9% smaller."], "notes_on_the_results": {"notes": ["Relaxed NbRh₃: space group Pm-3m, 4 atoms in the primitive cell, 13.93 Å³ per atom, 11.97 g/cm³", "Neighbours: Nb has 12 Rh at 2.70 Å [cuboctahedron]. Rh has 4 Nb at 2.70 Å and 8 Rh at 2.70 Å [cuboctahedron]. The shortest Nb–Nb distance is 3.82 Å.", "Formation energy: −0.556 eV per atom, from bcc Nb (space group Im-3m) and fcc Rh (space group Fm-3m).", "Magnetism: no moments. No lower state came from starting with parallel spins.", "Band gap (LDA): none, so it is a metal. The density of states at the Fermi level, averaged over about 0.1 eV, is 0.51 per eV per atom."]}, "run_times": {"this_calculation": ["LDA single point, 4 runs (4 atoms): from 2 s (9×9×9 k-mesh, light settings) to 4 s (9×9×9 k-mesh, spin-polarised, light settings) on 4 vCPUs, summing to 13 s.", "LDA relaxation, 2 runs (4 atoms): 10 s (686 k-points, 5 steps) and 17 s (3,456 k-points, 4 steps) on 4 vCPUs (AMD EPYC).", "LDA single point with band energies (4 atoms, 864 k-points, bands at 140 k-points): 3 s on 4 vCPUs (AMD EPYC).", "Together these used 2.9 vCPU-minutes."]}}